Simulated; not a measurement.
{"formula": "CaOs4Si2", "space_group": "Cmmm", "property": "Bader charges", "method": {"name": "r²SCAN, with Bader's analysis of the density", "program": "our DFT code", "known_error": "In our tests on over 100 crystals, our DFT code's and VASP's mean charges of an element differed by 0.01 e in the median, and by about 0.3 e at most, in perchlorates, where our DFT code's match a calculation with all the electrons."}, "notes": ["Sites are numbered by element in the order of the structure's list, and are given only where an element's atoms differ by 0.05 e or more.", "A Bader charge is not an oxidation state: in a salt it's usually smaller, and in an alloy it also counts how the atoms share the space.", "Our own script averages the atoms' charges, and gives any maximum of the density on a bond between two like atoms of a non-metal or metalloid to those atoms.", "Electrons between the atoms, as in an electride, count as an atom's unless the density has a maximum there.", "The values leave out spin–orbit coupling."], "values": {"mean_charges_e": {"Ca": 1.4, "Os": -0.38, "Si": 0.06}, "charges_of_unlike_sites_e": {"Os1": -0.33, "Os2": -0.43}, "mean_basin_volumes_Å3": {"Ca": 12.4, "Os": 17.0, "Si": 15.3}}, "structure": {"cell": {"a": 3.977, "b": 14.144, "c": 3.952}, "sites": [["Ca", "2a", 0, 0, 0], ["Os", "4i", 0, 0.3083, 0], ["Os", "4j", 0, 0.1877, 0.5], ["Si", "4j", 0, 0.4142, 0.5]], "relaxed_in": "r²SCAN", "starting_structure": "a calculated one from the Alexandria database"}, "ground_state": {"method": "r²SCAN", "program": "our DFT code", "energy_above_hull_meV_per_atom": 0, "magnetic_order": "none"}, "run_times": {"this_property": ["Our DFT code, r²SCAN single point with Bader charges (7 atoms, 800 k-points): 42 s on 4 vCPUs (Intel Xeon)."]}}